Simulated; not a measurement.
{"formula": "C12H9CdN3O4", "space_group": "P-1", "property": "band gap under pressure", "method": {"name": "r²SCAN+rVV10, from cells of slightly less and more volume with the shape and atoms relaxed, at 0 K", "program": "dft", "known_error": "In our tests of r²SCAN on nine mostly stiff crystals without moments, the gap's dE/d ln V was on average 1.0 eV from the measured one and its dE/dP 7 meV per GPa, though a soft crystal's error per GPa can be many times that."}, "notes": ["Its molecules, chains or layers are only weakly bound to one another, so the modulus, and any slope per GPa, is rough.", "The remaining notes are on the crystal's structure and ground state.", "The gap in r²SCAN+rVV10 is typically 20 to 30% too narrow, by our tests."], "caution": "Some of these results are doubtful; see the notes after them.", "structure": {"cell": {"a": 7.527, "b": 8.634, "c": 8.75, "alpha": 83.94, "beta": 87.59, "gamma": 89.52}, "sites": [["Cd", "2i", 0.2378, 0.1236, 0.4294], ["C", "2i", 0.0076, 0.9966, 0.7522], ["C", "2i", 0.1198, 0.3825, 0.8351], ["C", "2i", 0.1302, 0.0902, 0.8436], ["C", "2i", 0.1615, 0.5047, 0.7245], ["C", "2i", 0.2248, 0.4318, 0.5962], ["C", "2i", 0.2748, 0.4935, 0.4387], ["C", "2i", 0.3002, 0.6514, 0.3941], ["C", "2i", 0.3031, 1.0037, 0.8785], ["C", "2i", 0.3371, 0.6991, 0.2397], ["C", "2i", 0.327, 0.4329, 0.1898], ["C", "2i", 0.3509, 0.5886, 0.1352], ["C", "2i", 0.4139, 0.956, 0.7412], ["O", "2i", 0.0231, 0.1411, 0.1954], ["O", "2i", 0.0593, 0.935, 0.3669], ["O", "2i", 0.3425, 0.939, 0.6171], ["O", "2i", 0.4242, 0.0704, 0.2331], ["N", "2i", 0.1588, 0.2486, 0.7731], ["N", "2i", 0.2238, 0.2771, 0.6291], ["N", "2i", 0.2889, 0.3868, 0.3372], ["H", "2i", 0.0652, 0.3783, 0.9515], ["H", "2i", 0.0617, 0.105, 0.954], ["H", "2i", 0.1419, 0.6276, 0.7338], ["H", "2i", 0.2899, 0.7352, 0.4779], ["H", "2i", 0.2677, 0.8953, 0.9493], ["H", "2i", 0.3531, 0.8222, 0.2031], ["H", "2i", 0.3356, 0.3407, 0.1146], ["H", "2i", 0.3836, 0.0696, 0.9495], ["H", "2i", 0.3773, 0.6212, 0.0134]], "relaxed_in": "r²SCAN+rVV10", "starting_structure": "a measured one from the Crystallography Open Database"}, "values": {"gap_slope_with_pressure_meV_per_GPa": -43.9, "gap_slope_with_log_volume_eV": 0.78, "least_direct_gap_slope_with_log_volume_eV": 0.41, "hydrostatic_bulk_modulus_GPa": 17.7}, "ground_state": {"method": "r²SCAN+rVV10", "program": "dft", "energy_above_hull_meV_per_atom": 202, "band_gap_eV": 3.4, "magnetic_order": "none"}, "notes_on_the_results": {"notes": ["With 2% less and more volume (steps of 0.02 in ln V), and the shape and atoms relaxed, the pressure changes by +0.38 and −0.33 GPa, which is a bulk modulus of 17.7 GPa. Each 1% of volume changes a by 0.49%, b by 0.22% and c by 0.27%, and the angles too.", "The r²SCAN+rVV10 gap changes by −17 meV when squeezed and by +14 meV when stretched, so dE/d ln V is 0.78 eV and dE/dP is −43.9 meV per GPa.", "The least direct gap changes by −8 meV when squeezed and by +9 meV when stretched, so its dE/d ln V is 0.41 eV and its dE/dP is −23.1 meV per GPa.", "A slope of under 1 eV in the volume is within the method's error, so even its sign is unsure."]}, "run_times": {"this_property": ["r²SCAN+rVV10 relaxation in a fixed cell, 11 runs (58 atoms, 80 k-points): from 36 s (4 steps) to 4.8 min (10 steps) on 16 vCPUs, summing to 27 min.", "r²SCAN+rVV10 single point with band energies, 3 runs (58 atoms, 16 k-points, bands at 58 k-points): 24 to 44 s each on 16 vCPUs (Intel Xeon), summing to 1.7 min.", "Together these used 7.6 vCPU-hours."]}}